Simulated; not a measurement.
{"formula": "Pd8In2Ge", "space_group": "Immm", "property": "orbital make-up of the electronic states", "method": {"name": "r²SCAN, with Löwdin's projections of the states", "program": "our DFT code", "known_error": "In our tests on 61 crystals, our DFT code and VASP agreed within 0.05 eV on a centre and 1 point on a share nine times in ten, but another choice of orbitals often changes a share by 10 to 60% of itself, and typically moves a centre by 0.1 eV, or by 0.3 for an early metal's d and 0.7 for a metal's p."}, "notes": ["Our DFT code projects the states on free atoms' orbitals, made orthogonal by Löwdin's method, and our own script averages over energy, so counts and shares are approximate.", "A shell's centre is the mean energy of the middle 80% of its filled states, over all its element's atoms, and its marks are the means around their 10% and 90% points. Its count includes its share of the bonds, so a formally empty shell has one too.", "Energies are from the Fermi level, and states are counted down to −12 eV, or −17 for In 5s, In 5p, Ge 4s and Ge 4p. A shell may have gaps between its marks, so its centre is a mean and needn't be a level. Weight in a distant band can pull a mark far out, and the centre too.", "Densities of states are of both spins, and are converged to about 5%, except beside narrow peaks and in dips. Those at the Fermi level are averaged over about 0.1 eV, so beside a steep edge they take in its tail.", "The rest of the states lies in shells that aren't named, such as most elements' outer s, or in no orbital, as between the atoms. Most metals' empty p shells aren't projected on, so their neighbours' counts and shares take in part of that weight.", "These states are calculated without spin–orbit coupling, which would split In 5p."], "values": {"filled_shells": {"Pd 4d": {"electrons_per_atom": 9.3, "centre_eV": -2.79, "lower_mark_eV": -4.7, "upper_mark_eV": -1.1}, "In 5s": {"electrons_per_atom": 1.1, "centre_eV": -6.27, "lower_mark_eV": -7.8, "upper_mark_eV": -1.5}, "In 5p": {"electrons_per_atom": 2.0, "centre_eV": -3.58, "lower_mark_eV": -5.7, "upper_mark_eV": -0.8}, "Ge 4s": {"electrons_per_atom": 1.4, "centre_eV": -9.42, "lower_mark_eV": -10.3, "upper_mark_eV": -3.0}, "Ge 4p": {"electrons_per_atom": 2.6, "centre_eV": -4.15, "lower_mark_eV": -5.6, "upper_mark_eV": -0.7}}, "states_at_the_fermi_level_per_eV_per_atom": 0.35, "mean_states_per_eV_per_atom_in_ranges_from_the_fermi_level": {"−1.5 to 0 eV": 0.92, "−0.3 to 0 eV": 0.32, "0 to 0.3 eV": 0.37, "0 to 1.5 eV": 0.32}, "shares_at_the_fermi_level_percent": {"Pd 4d": 51, "In 5p": 20, "Ge 4p": 11, "In 5s": 4, "Ge 4s": 1, "the rest": 14}, "states_at_the_fermi_level_per_eV_per_atom_of_its_element": {"Pd 4d": 0.24, "In 5s": 0.069, "In 5p": 0.38, "Ge 4s": 0.053, "Ge 4p": 0.41}}, "structure": {"cell": {"a": 4.531, "b": 5.813, "c": 13.522}, "sites": [["Pd", "4g", 0, 0.2496, 0], ["Pd", "4i", 0, 0, 0.1806], ["Pd", "8l", 0, 0.2423, 0.3607], ["In", "4j", 0.5, 0, 0.3174], ["Ge", "2b", 0, 0.5, 0.5]], "relaxed_in": "r²SCAN", "starting_structure": "a calculated one from the Alexandria database"}, "ground_state": {"method": "r²SCAN", "program": "our DFT code", "energy_above_hull_meV_per_atom": 58, "magnetic_order": "none"}, "notes_on_the_results": {"notes": ["Within 1.5 eV of the Fermi level the density of states, per eV and atom and averaged over about 0.1 eV, is highest (2.19) at −1.45 eV. Within 1.5 eV of the Fermi level it is lowest (0.26) at +1.30 eV."]}, "run_times": {"this_property": ["Our DFT code, r²SCAN single point with density of states (11 atoms, 8×8×8 k-mesh, 15×15×15 k-mesh for the density of states): 79 s on 16 vCPUs (Intel Xeon)."]}}